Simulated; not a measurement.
{"series": "Ions by the loss of Cl from MCl(OtBu), in the gas", "what_changes": "the central atom, M", "about": "These values are gathered from the members' own records, and the series may have further members that aren't given here. A pair of members is compared in the methods that have both. The methods disagree on it if two put it in opposite orders, each by more than any stated margin, and it's otherwise too close to tell if one is within that margin. Signs are counted likewise. A percentage is null where the mean size is within the margin. Agreement between methods doesn't show that they're right.", "quantities": [{"quantity": "the threshold at 0 K of dissociative attachment, with the electron on what is lost, in eV", "methods_and_checks": ["A threshold is the least energy that an electron has to bring for the parts at rest, with no barrier or resonance calculated, and a negative one means that the step gives out energy. Single points in PySCF, in a triple-zeta basis with diffuse functions (quadruple zeta for CCSD(T)), on ωB97X-D3(BJ) structures, with a shared spin–orbit shift and, unless the value is vertical, zero-point energy. A member may never have been made. Each ion has the lowest form that any start reached. Other isomers weren't searched for, and may lie lower. Thresholds of attachment aren't checked against measurements."], "members": [{"member": "e⁻ + MgCl(OtBu) → Mg(OtBu) + Cl⁻", "ωB97M-V": 1.29, "PBE0-D3(BJ)": 1.13, "r²SCAN-D4": 1.15, "B2GP-PLYP-D3(BJ)": 1.21, "CCSD(T)": 1.27}, {"member": "e⁻ + ZnCl(OtBu) → Zn(OtBu) + Cl⁻", "ωB97M-V": 0.94, "PBE0-D3(BJ)": 0.92, "r²SCAN-D4": 0.88, "B2GP-PLYP-D3(BJ)": 0.93}, {"member": "e⁻ + BCl(OtBu) → B(OtBu) + Cl⁻", "ωB97M-V": -0.58, "PBE0-D3(BJ)": -0.14, "r²SCAN-D4": -0.07, "B2GP-PLYP-D3(BJ)": -0.38, "CCSD(T)": -0.52}, {"member": "e⁻ + AlCl(OtBu) → Al(OtBu) + Cl⁻", "ωB97M-V": -0.75, "PBE0-D3(BJ)": -0.43, "r²SCAN-D4": -0.28, "B2GP-PLYP-D3(BJ)": -0.52, "CCSD(T)": -0.58}, {"member": "e⁻ + InCl(OtBu) → In(OtBu) + Cl⁻", "ωB97M-V": -1.52, "PBE0-D3(BJ)": -1.38, "r²SCAN-D4": -1.29, "B2GP-PLYP-D3(BJ)": -1.55, "CCSD(T)": -1.56}, {"member": "e⁻ + SeCl(OtBu) → Se(OtBu) + Cl⁻", "ωB97M-V": -0.96, "PBE0-D3(BJ)": -0.85, "r²SCAN-D4": -0.9, "B2GP-PLYP-D3(BJ)": -0.95, "CCSD(T)": -0.91}, {"member": "e⁻ + TeCl(OtBu) → Te(OtBu) + Cl⁻", "ωB97M-V": -0.85, "PBE0-D3(BJ)": -0.75, "r²SCAN-D4": -0.81, "B2GP-PLYP-D3(BJ)": -0.83, "CCSD(T)": -0.8}], "agreement": {"margin": 0.05, "all methods": {"on_each_member's_sign": {"agree": 7, "disagree": 0}, "on_each_pair's_order": {"agree": 21, "disagree": 0}}, "PBE0-D3(BJ) against ωB97M-V": {"on_each_member's_sign": {"agree": 7, "disagree": 0}, "on_each_pair's_order": {"agree": 21, "disagree": 0}, "mean_difference": 0.133, "mean_absolute_difference_as_percent_of_the_mean_size": 18.7, "mean_absolute_difference_in_changes_between_members_as_percent_of_their_mean_size": 20.2}, "r²SCAN-D4 against ωB97M-V": {"on_each_member's_sign": {"agree": 7, "disagree": 0}, "on_each_pair's_order": {"agree": 21, "disagree": 0}, "mean_difference": 0.159, "mean_absolute_difference_as_percent_of_the_mean_size": 21.9, "mean_absolute_difference_in_changes_between_members_as_percent_of_their_mean_size": 25.6}, "B2GP-PLYP-D3(BJ) against ωB97M-V": {"on_each_member's_sign": {"agree": 7, "disagree": 0}, "on_each_pair's_order": {"agree": 21, "disagree": 0}, "mean_difference": 0.0486, "mean_absolute_difference_as_percent_of_the_mean_size": 8.4, "mean_absolute_difference_in_changes_between_members_as_percent_of_their_mean_size": 11.4}, "CCSD(T) against ωB97M-V": {"on_each_member's_sign": {"agree": 6, "disagree": 0}, "on_each_pair's_order": {"agree": 15, "disagree": 0}, "mean_difference": 0.045, "mean_absolute_difference_as_percent_of_the_mean_size": 6.6, "mean_absolute_difference_in_changes_between_members_as_percent_of_their_mean_size": 8.4}}}, {"quantity": "the threshold at 0 K of dissociative ionisation, in eV", "methods_and_checks": ["A threshold is the least energy that an electron has to bring for the parts at rest, with no barrier or resonance calculated, and a negative one means that the step gives out energy. Single points in PySCF, in a triple-zeta basis with diffuse functions (quadruple zeta for CCSD(T)), on ωB97X-D3(BJ) structures, with a shared spin–orbit shift and, unless the value is vertical, zero-point energy. A member may never have been made. Each ion has the lowest form that any start reached. Other isomers weren't searched for, and may lie lower. The check that follows covers only the members that are marked as within it. On 16 measured thresholds of dissociative ionisation (of halomethanes, three hydrides and three carbonyls), ωB97M-V is off by a mean of 0.25 eV (2.1%), which passes the limit of 3% that was set beforehand, as do its trends."], "members": [{"member": "e⁻ + MgCl(OtBu) → Mg(OtBu)⁺ (rearranged) + Cl + 2 e⁻", "note": "Mg(OtBu)⁺ has 1 new Mg–C contact at a bonding distance (2.29 Å). So this value isn't comparable with an intact ion's.", "ωB97M-V": 11.86, "PBE0-D3(BJ)": 11.78, "r²SCAN-D4": 11.81, "B2GP-PLYP-D3(BJ)": 11.85, "CCSD(T)": 11.87}, {"member": "e⁻ + ZnCl(OtBu) → Zn(OtBu)⁺ + Cl + 2 e⁻", "note": "In ωB97M-V the form found of Zn(OtBu)⁺ lies 0.97 eV above Zn and OtBu⁺ (rearranged), so it's at best metastable, and a loose complex of those would be lower.", "ωB97M-V": 12.53, "PBE0-D3(BJ)": 12.41, "r²SCAN-D4": 12.48, "B2GP-PLYP-D3(BJ)": 12.42}, {"member": "e⁻ + BCl(OtBu) → B(OtBu)⁺ (as loosely held pieces) + Cl + 2 e⁻", "note": "B(OtBu)⁺ has 1 stretched or broken C–O bond (2.33 Å). Without the long bond, its pieces are BO (Hirshfeld charge +0.15) and C4H9 (Hirshfeld charge +0.85). So this value isn't comparable with an intact ion's.", "ωB97M-V": 11.25, "PBE0-D3(BJ)": 11.42, "r²SCAN-D4": 11.3, "B2GP-PLYP-D3(BJ)": 11.16, "CCSD(T)": 11.31}, {"member": "e⁻ + AlCl(OtBu) → Al(OtBu)⁺ + Cl + 2 e⁻", "ωB97M-V": 11.44, "PBE0-D3(BJ)": 11.5, "r²SCAN-D4": 11.53, "B2GP-PLYP-D3(BJ)": 11.37, "CCSD(T)": 11.47}, {"member": "e⁻ + InCl(OtBu) → In(OtBu)⁺ + Cl + 2 e⁻", "ωB97M-V": 10.21, "PBE0-D3(BJ)": 10.14, "r²SCAN-D4": 10.33, "B2GP-PLYP-D3(BJ)": 10.2, "CCSD(T)": 10.25}, {"member": "e⁻ + SeCl(OtBu) → Se(OtBu)⁺ + Cl + 2 e⁻", "ωB97M-V": 10.85, "PBE0-D3(BJ)": 10.82, "r²SCAN-D4": 10.74, "B2GP-PLYP-D3(BJ)": 10.67, "CCSD(T)": 10.86}, {"member": "e⁻ + TeCl(OtBu) → Te(OtBu)⁺ + Cl + 2 e⁻", "ωB97M-V": 10.69, "PBE0-D3(BJ)": 10.65, "r²SCAN-D4": 10.57, "B2GP-PLYP-D3(BJ)": 10.52, "CCSD(T)": 10.66}], "agreement": {"margin": 0.05, "all methods": {"on_each_member's_sign": {"agree": 7, "disagree": 0}, "on_each_pair's_order": {"agree": 21, "disagree": 0}}, "PBE0-D3(BJ) against ωB97M-V": {"on_each_member's_sign": {"agree": 7, "disagree": 0}, "on_each_pair's_order": {"agree": 21, "disagree": 0}, "mean_difference": -0.0157, "mean_absolute_difference_as_percent_of_the_mean_size": 0.7, "mean_absolute_difference_in_changes_between_members_as_percent_of_their_mean_size": 12.0}, "r²SCAN-D4 against ωB97M-V": {"on_each_member's_sign": {"agree": 7, "disagree": 0}, "on_each_pair's_order": {"agree": 21, "disagree": 0}, "mean_difference": -0.01, "mean_absolute_difference_as_percent_of_the_mean_size": 0.7, "mean_absolute_difference_in_changes_between_members_as_percent_of_their_mean_size": 12.3}, "B2GP-PLYP-D3(BJ) against ωB97M-V": {"on_each_member's_sign": {"agree": 7, "disagree": 0}, "on_each_pair's_order": {"agree": 21, "disagree": 0}, "mean_difference": -0.0914, "mean_absolute_difference_as_percent_of_the_mean_size": 0.8, "mean_absolute_difference_in_changes_between_members_as_percent_of_their_mean_size": 8.8}, "CCSD(T) against ωB97M-V": {"on_each_member's_sign": {"agree": 6, "disagree": 0}, "on_each_pair's_order": {"agree": 15, "disagree": 0}, "mean_difference": 0.02, "mean_absolute_difference_as_percent_of_the_mean_size": 0.3, "mean_absolute_difference_in_changes_between_members_as_percent_of_their_mean_size": 5.1}}}, {"quantity": "the threshold at 0 K of dissociative attachment, with the electron on what remains, in eV", "methods_and_checks": ["A threshold is the least energy that an electron has to bring for the parts at rest, with no barrier or resonance calculated, and a negative one means that the step gives out energy. Single points in PySCF, in a triple-zeta basis with diffuse functions (quadruple zeta for CCSD(T)), on ωB97X-D3(BJ) structures, with a shared spin–orbit shift and, unless the value is vertical, zero-point energy. A member may never have been made. Each ion has the lowest form that any start reached. Other isomers weren't searched for, and may lie lower. Thresholds of attachment aren't checked against measurements."], "members": [{"member": "e⁻ + MgCl(OtBu) → Mg(OtBu)⁻ + Cl", "ωB97M-V": 3.56, "PBE0-D3(BJ)": 3.44, "r²SCAN-D4": 3.58, "B2GP-PLYP-D3(BJ)": 3.57, "CCSD(T)": 3.5}, {"member": "e⁻ + ZnCl(OtBu) → Zn(OtBu)⁻ + Cl", "ωB97M-V": 2.81, "PBE0-D3(BJ)": 2.82, "r²SCAN-D4": 2.85, "B2GP-PLYP-D3(BJ)": 2.8}, {"member": "e⁻ + InCl(OtBu) → In(OtBu)⁻ + Cl", "ωB97M-V": 1.93, "PBE0-D3(BJ)": 1.89, "r²SCAN-D4": 1.97, "B2GP-PLYP-D3(BJ)": 1.86, "CCSD(T)": 1.81}, {"member": "e⁻ + SeCl(OtBu) → Se(OtBu)⁻ + Cl", "ωB97M-V": 0.86, "PBE0-D3(BJ)": 0.96, "r²SCAN-D4": 0.97, "B2GP-PLYP-D3(BJ)": 0.83, "CCSD(T)": 0.78}, {"member": "e⁻ + TeCl(OtBu) → Te(OtBu)⁻ + Cl", "ωB97M-V": 0.9, "PBE0-D3(BJ)": 0.99, "r²SCAN-D4": 1.01, "B2GP-PLYP-D3(BJ)": 0.91, "CCSD(T)": 0.86}], "agreement": {"margin": 0.05, "all methods": {"on_each_member's_sign": {"agree": 5, "disagree": 0}, "on_each_pair's_order": {"agree": 9, "disagree": 0, "too_close_to_tell": 1}}, "PBE0-D3(BJ) against ωB97M-V": {"on_each_member's_sign": {"agree": 5, "disagree": 0}, "on_each_pair's_order": {"agree": 9, "disagree": 0, "too_close_to_tell": 1}, "mean_difference": 0.008, "mean_absolute_difference_as_percent_of_the_mean_size": 3.6, "mean_absolute_difference_in_changes_between_members_as_percent_of_their_mean_size": 7.8}, "r²SCAN-D4 against ωB97M-V": {"on_each_member's_sign": {"agree": 5, "disagree": 0}, "on_each_pair's_order": {"agree": 9, "disagree": 0, "too_close_to_tell": 1}, "mean_difference": 0.064, "mean_absolute_difference_as_percent_of_the_mean_size": 3.2, "mean_absolute_difference_in_changes_between_members_as_percent_of_their_mean_size": 3.4}, "B2GP-PLYP-D3(BJ) against ωB97M-V": {"on_each_member's_sign": {"agree": 5, "disagree": 0}, "on_each_pair's_order": {"agree": 9, "disagree": 0, "too_close_to_tell": 1}, "mean_difference": -0.018, "mean_absolute_difference_as_percent_of_the_mean_size": 1.3, "mean_absolute_difference_in_changes_between_members_as_percent_of_their_mean_size": 2.7}, "CCSD(T) against ωB97M-V": {"on_each_member's_sign": {"agree": 4, "disagree": 0}, "on_each_pair's_order": {"agree": 5, "disagree": 0, "too_close_to_tell": 1}, "mean_difference": -0.075, "mean_absolute_difference_as_percent_of_the_mean_size": 4.1, "mean_absolute_difference_in_changes_between_members_as_percent_of_their_mean_size": 2.8}}}]}